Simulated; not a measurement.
{"material": "amorphous In₃₆Zn₃₆Ge₂₈ oxide", "family": "amorphous oxide semiconductors", "design": {"base": "Zn", "second": "Ge", "second_percent": 28, "third": "In", "third_percent": 36, "fourth": null, "fourth_percent": 0}, "nominal_atomic_percent": {"Ge": 11.38, "In": 14.63, "O": 59.35, "Zn": 14.63}, "method": "One cell of this glass, which learned potentials quenched from the melt and DFT then relaxed. One cell's values scatter about the glass's. Springs kept the hot anions from pairing. So fast a quench leaves more disorder than a real glass has, and the composition may really crystallise or unmix. VASP then calculated the cells in r²SCAN+rVV10 at one k-point, without spin. A cell counts as relaxed if no force is over 0.15 eV/Å. A learned potential proposes how the ions follow a strain or a field, and directions in which it slides are pinned. That can leave one cell's modulus a fifth too high. The moduli are Voigt's averages, an upper bound. Neighbours are counted within 1.32 times the cation's usual distance to its three nearest anions, and their means are over the cations. The mean bond length averages each kind of bond's median. The formation energy is from the elements' crystals and molecules, whose runs had their own cutoff and k-meshes, with no correction. The electrons' responses are plain r²SCAN's. The spectrum is of independent electrons on a finer mesh, with the empty bands raised by HSE06's shift. Tauc's line is fitted where α is 30,000 to 200,000 per cm, and no gap is given where it ends well below the cells' lowest transitions. The index is at 633 nm, from ε∞ in a finite field, with that spectrum's dispersion.", "check_against_measurements": {"summary": "Against measurements on dense films and bulk glasses of oxides and oxynitrides, this method's mean error, and its root-mean-square error in a change, were: density 1% low and 5% (45 cases); Young's modulus 18% low and 21% (29 cases); index 1% high and 3% (34 cases); dielectric constant κ 3% low and 37% (76 cases); Tauc gap 13% low and 23% (31 cases, and 1 with no value). Over amorphous materials of all sorts, they were 1% high and 2% for 50 bond lengths, and 1% high and 13% for 53 coordination numbers. No formation energy or thermal conductivity was compared.", "properties": {"density": {"bar": "met", "least_change_taken_as_resolved": "12%"}, "Young's modulus": {"bar": "missed, with an error in a change of 21% (23% among films), against a bar of 11% and 64% for predicting no change", "least_change_taken_as_resolved": "26%"}, "refractive index": {"bar": "missed, with an error in a change of 4.1% among films, against a bar of 3.5% and 19% for predicting no change", "least_change_taken_as_resolved": "7%"}, "dielectric constant κ": {"bar": "missed, with an error in a change of 37% (45% among films), against a bar of 15% and 90% for predicting no change", "least_change_taken_as_resolved": "57%"}, "mean bond length": {"bar": "missed, with an error in a change of 2.7% among films, against a bar of 2% and 22% for predicting no change", "least_change_taken_as_resolved": "4%"}, "mean coordination number": {"bar": "missed, with an error in a change of 13% (15% among films), against a bar of 10% and 69% for predicting no change", "least_change_taken_as_resolved": "17%"}}}, "atoms_in_the_cell": {"Ge": 11, "In": 14, "O": 58, "Zn": 15}, "density_g_per_cm3": 5.649, "youngs_modulus_gpa": 85.18, "mean_coordination": 4.725, "mean_bond_length_angstrom": 2.004, "formation_energy_ev_per_atom": -1.716, "bulk_modulus_gpa": 86.74, "shear_modulus_gpa": 31.871, "failures": [], "structure_from_the_learned_potential": {"cubic_cell_side_angstrom": 10.87, "positions_angstrom": {"Ge": [[7.946, 0.797, 5.343], [3.897, 2.987, 0.832], [0.17, 7.531, 2.421], [6.819, 4.843, 1.56], [8.487, 8.357, 8.563], [1.885, 1.556, 7.776], [8.277, 3.422, 7.088], [3.74, 4.583, 5.565], [5.354, 0.579, 10.471], [5.185, 9.302, 3.299], [4.48, 5.729, 10.7]], "In": [[5.184, 2.454, 7.492], [10.427, 3.48, 9.38], [5.855, 2.941, 3.953], [10.631, 2.755, 5.567], [3.034, 7.869, 6.608], [1.496, 7.545, 9.716], [3.253, 0.506, 5.204], [2.239, 10.52, 1.558], [0.331, 9.553, 6.933], [1.097, 5.282, 4.379], [10.707, 0.023, 10.194], [3.234, 7.437, 2.253], [7.27, 5.443, 9.144], [10.305, 2.372, 1.637]], "O": [[3.686, 4.102, 7.258], [4.593, 2.171, 5.474], [6.742, 0.768, 0.637], [5.25, 3.17, 1.929], [9.659, 8.669, 2.43], [9.448, 0.61, 2.27], [3.284, 8.219, 8.652], [9.796, 9.498, 8.859], [1.615, 9.559, 10.507], [0.181, 7.044, 0.652], [7.996, 6.197, 1.592], [1.062, 5.46, 9.43], [5.459, 6.415, 9.444], [3.059, 6.66, 0.24], [9.108, 4.797, 8.311], [5.16, 7.694, 6.597], [9.462, 1.818, 10.391], [8.39, 7.106, 9.818], [0.172, 3.277, 3.508], [4.184, 4.048, 10.292], [2.349, 3.515, 1.404], [7.74, 9.967, 5.674], [1.513, 8.716, 2.606], [8.79, 4.012, 5.504], [5.317, 5.816, 1.383], [0.937, 0.18, 8.337], [6.794, 9.402, 2.653], [7.626, 7.031, 4.427], [8.95, 7.435, 7.124], [5.373, 4.797, 4.971], [1.594, 1.758, 6.071], [6.709, 4.018, 7.727], [2.729, 3.882, 4.347], [9.717, 2.456, 7.563], [10.473, 9.142, 5.092], [5.987, 1.729, 9.277], [3.537, 0.979, 7.969], [2.85, 6.155, 5.486], [9.661, 0.954, 5.102], [3.855, 1.285, 0.332], [10.371, 4.229, 0.535], [7.052, 1.25, 3.892], [7.413, 4.104, 3.031], [2.529, 0.811, 3.289], [4.773, 7.601, 3.629], [0.58, 4.709, 6.388], [1.495, 2.87, 8.836], [4.058, 9.472, 1.941], [0.909, 7.608, 7.594], [10.303, 6.38, 3.698], [7.268, 4.128, 10.854], [6.923, 9.078, 8.308], [0.887, 1.049, 0.801], [4.758, 9.935, 9.958], [2.346, 9.761, 6.185], [1.665, 6.116, 2.531], [4.962, 10.147, 4.815], [7.27, 1.882, 6.574]], "Zn": [[5.833, 6.691, 5.056], [8.828, 8.232, 5.317], [8.587, 5.347, 4.074], [10.141, 10.311, 3.617], [6.145, 9.277, 6.347], [2.984, 10.133, 9.106], [1.999, 2.598, 3.123], [5.244, 8.288, 8.881], [9.434, 6.069, 0.34], [7.913, 7.84, 2.592], [1.97, 4.621, 7.962], [10.42, 6.12, 7.353], [1.325, 5.121, 0.725], [7.572, 2.196, 10.421], [7.587, 0.265, 2.267]]}}, "structure_relaxed_by_dft": {"cubic_cell_side_angstrom": 10.825, "positions_angstrom": {"Ge": [[7.955, 0.76, 5.319], [3.922, 3.004, 0.79], [0.151, 7.49, 2.41], [6.718, 4.754, 1.545], [8.421, 8.366, 8.529], [1.93, 1.567, 7.777], [8.256, 3.408, 7.068], [3.758, 4.513, 5.521], [5.356, 0.549, 10.425], [5.147, 9.29, 3.316], [4.43, 5.739, 10.63]], "In": [[5.184, 2.46, 7.464], [10.415, 3.483, 9.35], [5.931, 2.922, 3.957], [10.603, 2.742, 5.537], [2.989, 7.83, 6.583], [1.423, 7.509, 9.678], [3.244, 0.537, 5.221], [2.204, 10.475, 1.583], [0.31, 9.559, 6.899], [1.096, 5.263, 4.368], [10.657, 0.024, 10.186], [3.228, 7.393, 2.256], [7.231, 5.449, 9.093], [10.256, 2.367, 1.641]], "O": [[3.696, 4.09, 7.237], [4.579, 2.236, 5.425], [6.761, 0.735, 0.618], [5.304, 3.226, 1.891], [9.576, 8.606, 2.404], [9.477, 0.555, 2.222], [3.211, 8.169, 8.629], [9.747, 9.513, 8.772], [1.535, 9.486, 10.536], [0.144, 7.003, 0.64], [7.875, 6.146, 1.55], [1.019, 5.422, 9.368], [5.425, 6.422, 9.387], [2.988, 6.635, 0.229], [9.065, 4.771, 8.285], [5.123, 7.706, 6.622], [9.443, 1.808, 10.345], [8.33, 7.119, 9.792], [0.178, 3.269, 3.484], [4.195, 4.044, 10.19], [2.393, 3.548, 1.394], [7.748, 9.89, 5.674], [1.482, 8.689, 2.629], [8.753, 3.974, 5.469], [5.234, 5.814, 1.382], [1.045, 0.15, 8.37], [6.753, 9.345, 2.655], [7.575, 6.97, 4.406], [8.816, 7.384, 7.103], [5.388, 4.788, 4.921], [1.593, 1.754, 6.072], [6.676, 4.016, 7.681], [2.705, 3.868, 4.305], [9.697, 2.428, 7.543], [10.46, 9.044, 5.066], [5.995, 1.679, 9.211], [3.589, 0.976, 7.865], [2.85, 6.103, 5.486], [9.683, 0.906, 5.092], [3.883, 1.291, 0.354], [10.317, 4.213, 0.552], [7.076, 1.205, 3.851], [7.46, 4.027, 2.981], [2.519, 0.8, 3.301], [4.705, 7.605, 3.693], [0.562, 4.687, 6.365], [1.538, 2.872, 8.836], [4.027, 9.434, 1.942], [0.841, 7.595, 7.563], [10.246, 6.347, 3.701], [7.21, 4.102, 10.768], [6.873, 9.147, 8.318], [0.935, 1.106, 0.789], [4.682, 9.88, 9.933], [2.314, 9.717, 6.126], [1.646, 6.1, 2.526], [4.963, 10.17, 4.825], [7.251, 1.871, 6.519]], "Zn": [[5.803, 6.686, 5.091], [8.804, 8.15, 5.27], [8.557, 5.303, 4.035], [10.144, 10.216, 3.592], [6.11, 9.302, 6.363], [2.903, 10.072, 9.113], [2.012, 2.585, 3.073], [5.19, 8.279, 8.819], [9.348, 6.023, 0.352], [7.825, 7.764, 2.558], [1.971, 4.625, 7.9], [10.339, 6.102, 7.318], [1.312, 5.108, 0.721], [7.563, 2.185, 10.332], [7.616, 0.201, 2.228]]}}, "run_times": ["melt and quench on the learned potential PET-MAD-S 1.6 (with VASP's single points, to correct its pressure), 6 runs (96 to 98 atoms): 1,815 to 4,200 s each on 16 vCPUs (AMD EPYC, Intel Xeon).", "r²SCAN+rVV10 relaxation in VASP, 6 runs (96 to 98 atoms): 642 to 1,949 s each on 16 vCPUs (AMD EPYC, Intel Xeon).", "r²SCAN response to a field in VASP, 4 runs (96 atoms): 1,524 to 5,370 s each on 16 vCPUs (AMD EPYC, Intel Xeon).", "r²SCAN+rVV10 force constants in VASP, 4 runs (96 atoms): 1,460 to 2,203 s each on 16 vCPUs (AMD EPYC, Intel Xeon).", "r²SCAN+rVV10 elastic constants in VASP, 6 runs (96 to 98 atoms): 1,890 to 4,062 s each on 16 vCPUs (AMD EPYC, Intel Xeon).", "HSE06 levels in VASP, 4 runs (96 atoms): 223 to 359 s each on 16 vCPUs (AMD EPYC).", "r²SCAN optical spectrum in VASP, 4 runs (96 atoms): 1,468 to 2,150 s each on 16 vCPUs (AMD EPYC, Intel Xeon)."]}